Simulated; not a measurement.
{"formula": "CaLa3Co", "space_group": "Pm-3m", "property": "plasma frequency and Fermi velocity", "method": {"name": "r²SCAN", "program": "The DFT code and BoltzTraP2 26.3.1", "known_error": "In our tests on 28 metals, its plasma frequencies missed the measured ones by 13% in the median and were mostly too high, most of all in the magnets Fe and FeSn, at 1.7 and 2.6 times the measured."}, "notes": ["BoltzTraP2 interpolated the bands from 165 irreducible k-points. The sums over the Fermi surface are at 300 K, without spin–orbit coupling. The plasma frequency is Drude's, unscreened. All electrons are taken to have one mean free path λ, which isn't calculated. Correlations that make electrons heavier are left out.", "These are the figures of the magnetic order that is given, and can change much with that order.", "The remaining notes are on the crystal's structure and ground state.", "r²SCAN puts the magnetic metals Cr, Fe and Co too low in energy beside many of their compounds, so one that has been made can seem unstable, most of all where that element is among its competing phases.", "r²SCAN can give a metal moments that are too large, or that the real one lacks, and can choose the wrong order."], "structure": {"cell": {"a": 5.589}, "sites": [["Ca", "1a", 0, 0, 0], ["La", "3c", 0, 0.5, 0.5], ["Co", "1b", 0.5, 0.5, 0.5]], "relaxed_in": "r²SCAN", "starting_structure": "a calculated one from the Alexandria database"}, "values": {"plasma_frequency_eV": 2.2, "rms_fermi_velocity_1e5_m_per_s": 2.31, "resistivity_times_mean_free_path_1e-16_ohm_m2": 25.6}, "ground_state": {"method": "r²SCAN", "program": "dft", "energy_above_hull_meV_per_atom": 73, "magnetic_order": "antiferromagnetic"}, "notes_on_the_results": {"notes": ["On their own k-mesh, these sums have 1.22 states per eV and atom at the Fermi level."]}, "run_times": {"this_property": ["r²SCAN single point with band energies, 7 runs (10 atoms, 7×7×7 k-mesh, spin-polarised): from 21 s (bands at 16 k-points) to 69 s (bands at 320 k-points) on 16 vCPUs, summing to 4.6 min.", "BoltzTraP2, band interpolation and Boltzmann transport, 4 runs (10 atoms): from 4 s (18 bands, 16 irreducible k-points) to 7 s (20 bands, 165 irreducible k-points) on 4 vCPUs (AMD EPYC), summing to 22 s.", "Together these used 75 vCPU-minutes."]}}